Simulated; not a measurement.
{"formula": "SrCeInBr6", "space_group": "P-31c", "property": "Bader charges", "method": {"name": "r²SCAN+U (U = 1 eV on Ce), with Bader's analysis of the density", "program": "our DFT code", "known_error": "In our tests on over 100 crystals, our DFT code's and VASP's mean charges of an element differed by 0.01 e in the median, and by about 0.3 e at most, in perchlorates, where our DFT code's match a calculation with all the electrons."}, "notes": ["A Bader charge is not an oxidation state: in a salt it's usually smaller, and in an alloy it also counts how the atoms share the space.", "Our own script averages the atoms' charges, and gives any maximum of the density on a bond between two like atoms of a non-metal or metalloid to those atoms.", "The remaining notes are on the crystal's structure and ground state.", "In our tests on UO₂, CeO₂ and CeF₃, the gap in r²SCAN+U was about 1 to 3 eV too narrow (against the measured gaps in Chen and Kaltsoyannis, J. Phys. Chem. C 126, 11426, 2022; Lukens et al., Chemical Science, 2023; and Itoh et al., Journal of Luminescence, 2009).", "r²SCAN+U can choose the wrong magnetic order, or give one to a crystal that really has none."], "caution": "The crystal's structure or ground state is in some doubt; see the notes after the results.", "values": {"mean_charges_e": {"Sr": 1.6, "Ce": 2.0, "In": 0.79, "Br": -0.73}, "mean_basin_volumes_Å3": {"Sr": 19.9, "Ce": 21.2, "In": 33.9, "Br": 45.2}}, "structure": {"cell": {"a": 7.782, "c": 13.687}, "sites": [["Sr", "2c", "1/3", "2/3", 0.25], ["Ce", "2d", "2/3", "1/3", 0.25], ["In", "2b", 0, 0, 0], ["Br", "12i", 0.0123, 0.3677, 0.6291]], "relaxed_in": "r²SCAN+U (U = 1 eV on Ce)", "starting_structure": "a calculated one from the Alexandria database"}, "ground_state": {"method": "r²SCAN+U", "program": "our DFT code", "energy_above_hull_meV_per_atom": 38, "magnetic_order": "ferromagnetic", "kind_of_order_is_decided_in_this_method": false}, "notes_on_the_results": {"notes": ["The basins leave out 4% of the cell, where the density is under 0.001 electrons per bohr³.", "The remaining notes are on the crystal's structure and ground state.", "The magnetic order is undecided, since the lowest states are too close to rank with confidence. The spins lie 7.8 Å or more apart and hardly couple, so they would be paramagnetic at all but the lowest temperatures."]}, "run_times": {"this_property": ["Our DFT code, r²SCAN+U single point with Bader charges (18 atoms, 75 k-points, spin-polarised): 61 s on 16 vCPUs (Intel Xeon)."]}}